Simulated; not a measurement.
{"property": "hyperfine couplings of a paramagnetic defect, as ESR and ENDOR would see them", "host": "hexagonal La₂O₃", "formula": "La2O3", "defect": "Sn on a site of La", "symbol": "Sn_La", "charge": 0, "spin_S": "1/2", "method": "Every coupling is calculated by DFT, and not measured, in the plane-wave PAW program VASP 6.6.1 (a patched build), with the tensors as in Szász, Hornos, Marsman and Gali (Phys. Rev. B 88, 075202). Each is under its method's name: the screened hybrid HSE06; DD-PBE0, an unscreened hybrid with a share of 1/ε∞ = 0.225 of exact exchange (with ε∞ from r²SCAN in our DFT code); the meta-GGA r²SCAN; or the GGA PBEsol. With less exact exchange a trapped carrier tends to spread further. The cell has 120 sites, on r²SCAN's lattice from our DFT code, with the Γ point alone, a cutoff of 400 eV and the PAW files La_GW, O and Sn_d_GW. The starting structure and the spin came from an earlier search over sites, shapes and spins, in r²SCAN and HSE06 in our DFT code. HSE06 relaxed it at that spin, aiming at forces under 0.05 eV/Å. Each method was then made self-consistent at that one structure and spin, from HSE06's orbitals. The contact term includes VASP's perturbative term for the core's polarisation at O, which VASP finds with a GGA's potential in every method. It leaves out the frozen core's polarisation at La and Sn. No quadrupole coupling is given for La, as the field gradient there depends too much on the PAW file or on spin–orbit coupling. The calculation is scalar-relativistic, with no spin–orbit coupling, and so has no g shift and no orbital term. It has no vibrations either. Nuclear spins, moments and abundances are from EasySpin's table, after Stone (IAEA INDC(NDS)-0658 and 0650).", "lab_check": "For nuclei other than transition-metal guests' own, the method passed its check against 73 measured couplings of 45 centres: HSE06's median error in a coupling's size was 7%, with 65 within 30%. DD-PBE0's was 7%, r²SCAN's 10% and PBEsol's 19%. HSE06's median error in 16 measured quadrupole couplings' sizes was 8%, and 58 of 71 centres had the point group of their source's model. Signs weren't checked, and many of the measured values were read from abstracts or from others' tables. Another 8 measured centres have no finished calculation.", "known_error": "In tests in HSE06 on a few centres, the largest coupling of the atom with the most spin changed by up to 7% in a cell twice as large (5 centres, in SiC, AlN, Si₃N₄ and HfO₂), by up to 3% with a higher cutoff and finer grids (9 centres), and by under 1% when relaxed further (10). In the first two of those tests, weaker couplings changed by up to 11% and 6%. All of those were at the Γ point. For five more centres in smaller cells of InGaZnO₄, In₂O₃ and ZnO, three of them at a mean-value point, the higher cutoff and finer grids changed none by over 4%. In narrower gaps the spin reaches further, and the errors are larger: for Se⁺ in Si, in PBEsol, 512 sites on a mesh changed the nearest Si's coupling by about 20%, and a weaker one by over a factor of two. Each PAW file was tested on a few small radicals or free ions, against all-electron X2C in PySCF in the same functional, with the coupling's operator by our own code. Each isotope below has VASP's error in a for the worst test with s-like spin, and for the worst with pure p or d spin, whose a comes from polarisation alone, where there was such a test. Those errors are percentages of the all-electron HSE06 value, and a positive one lies on the side away from zero. With p or d spin, much of r²SCAN's and PBEsol's difference from HSE06 in a is this error in the core's treatment, so b and the atoms' spins compare the functionals more fairly. The field gradients weren't tested in that way. Quadrupole couplings of B, Zn, Ga, Ge and In may be somewhat off. Searching 47 defects again, with three times the random moves, found a state that was over 0.1 eV lower at 5 of their 154 stable charges (3%), all in oxides.", "definitions": "Couplings are for H = S·A·I, with the state's whole spin S, and include the sign of the isotope's magnetic moment. The isotropic part a is the contact term. The axial part b is half of the dipolar principal value of largest size, so an axial tensor has a + 2b along its axis and a − b across it. At g = 2, 28.0 MHz splits a line by 1 mT. Vzz is the electric field gradient's principal value of largest size, and η is |Vxx − Vyy|/|Vzz|. In the methods other than HSE06, b and Vzz are from the principal values whose axes lie nearest to HSE06's. An atom's spin is the net spin, in electrons, of all the space that is nearer to it than to any other atom, so a vacancy's is shared among its neighbours. The parts by angular momentum are those within its PAW sphere, which misses much of a diffuse orbital and can take in some of a neighbour's. Places are in Å from the defect's middle. They and the axes are in the Cartesian frame of the primitive cell below. A small v is a vacancy.", "notes": ["In the search this charge was never the lowest, at any Fermi level in the gap, so it would be seen only out of equilibrium, as after light or irradiation."], "structure_in_HSE06": {"in_words": "One Sn lies 0.33 Å from a 7-fold site of La, with 4 O at 2.09 to 2.10 Å.", "atoms_as_element_x_y_z_spin": ["Sn 0.00 0.00 0.00 0.44", "O 1.79 -1.03 0.27 0.12", "O -1.80 -1.03 0.27 0.12", "O 0.00 2.07 0.28 0.12", "O 0.00 0.00 2.10 0.00", "O 0.00 -2.60 -1.89 0.03", "O 2.26 1.31 -1.90 0.03", "O -2.27 1.31 -1.90 0.03", "La -1.98 -1.13 2.83 0.00", "La 1.98 -1.13 2.83 0.00", "La 0.00 2.27 2.83 0.00"]}, "spin_on_all_atoms_by_element": {"HSE06": {"La": 0.04, "O": 0.52, "Sn": 0.44}, "DD-PBE0": {"La": 0.05, "O": 0.52, "Sn": 0.44}, "r²SCAN": {"La": 0.05, "O": 0.52, "Sn": 0.43}, "PBEsol": {"La": 0.07, "O": 0.54, "Sn": 0.39}}, "isotopes": {"¹¹⁹Sn": {"I": "1/2", "γ/2π_MHz/T": -15.966, "natural_abundance_percent": 8.59, "tests_on_radicals": {"with s-like spin": {"all_electron_a_in_HSE06_MHz": -4108, "VASP's_error_percent": {"HSE06": -2, "r²SCAN": -3, "PBEsol": 4}}, "with pure p spin": {"all_electron_a_in_HSE06_MHz": -1134, "VASP's_error_percent": {"HSE06": -9, "r²SCAN": -22, "PBEsol": 8}}, "VASP's_error_in_b_in_HSE06_percent": 0}}, "¹⁷O": {"I": "5/2", "γ/2π_MHz/T": -5.774, "Q_barn": -0.0256, "natural_abundance_percent": 0.038, "tests_on_radicals": {"with s-like spin": {"all_electron_a_in_HSE06_MHz": -275, "VASP's_error_percent": {"HSE06": 3, "r²SCAN": 15, "PBEsol": 6}}, "with pure p spin": {"all_electron_a_in_HSE06_MHz": -58.8, "VASP's_error_percent": {"HSE06": 5, "r²SCAN": 69, "PBEsol": 19}}, "VASP's_error_in_b_in_HSE06_percent": 2}}, "¹³⁹La": {"I": "7/2", "γ/2π_MHz/T": 6.061, "Q_barn": 0.2, "natural_abundance_percent": 99.91, "tests_on_radicals": {"with pure d spin": "none", "with s-like spin": {"all_electron_a_in_HSE06_MHz": 2920, "VASP's_error_percent": {"HSE06": -8, "r²SCAN": -11, "PBEsol": -17}}, "VASP's_error_in_b_in_HSE06_percent": -2}}}, "about_the_shells": "No symmetry was imposed on the runs. The approximate point group has those of the crystal's operations that keep the nearby atoms within 0.07 Å (0.2 Å in a flexible network, if its bonds match), and the main spins and their couplings within 15%, in HSE06 or on a mesh if one was run. Spins and tensors are averaged over it, since the supercell and its k-point often have less symmetry than the defect. Where they split like nuclei by more than that, the group found is too low. A shell is the nuclei of one element that lie about as far from the defect's middle and whose principal values match within about 5% of the largest, by symmetry or by chance. Its values are their mean, and its place, neighbours and axis are those of one of them. Only the defect's own atoms, those with the most spin and the most strongly coupled are given, and none that lies nearly as close to the defect's image in the next cell. The values are for one frozen structure, whose spin can be gathered on fewer atoms than ESR finds. A real centre that hops or tunnels between like distortions shows their average, and one on another of the host's sites may differ.", "approximate_point_group": "C3v", "shells": [{"nucleus": "¹¹⁹Sn", "count": 1, "role": "the defect's own and the one with the most spin in HSE06", "place_Å": "0.00 0.00 0.00", "neighbours": "4 O at 2.09 to 2.10 Å", "spin_on_each_atom": {"HSE06": 0.442, "DD-PBE0": 0.436, "r²SCAN": 0.432, "PBEsol": 0.39}, "spin_in_its_sphere_in_HSE06": {"s": 0.28, "p": 0.09, "d": 0.012, "f": 0.009}, "isotropic_a_MHz": {"HSE06": -13449, "DD-PBE0": -13402, "r²SCAN": -14081, "PBEsol": -12709}, "axial_b_MHz": {"HSE06": -216, "DD-PBE0": -212, "r²SCAN": -206, "PBEsol": -167}, "principal_values_in_HSE06_MHz": [-13881, -13233, -13233], "axis_of_b_in_HSE06": "0.00 0.00 1.00"}, {"nucleus": "¹⁷O", "count": 3, "place_Å": "1.79 -1.03 0.27", "from_the_nearest_atom_with_the_most_spin_Å": 2.09, "neighbours": "1 Sn at 2.09 Å and 3 La at 2.46 to 2.56 Å", "spin_on_each_atom": {"HSE06": 0.121, "DD-PBE0": 0.121, "r²SCAN": 0.118, "PBEsol": 0.119}, "spin_in_its_sphere_in_HSE06": {"s": 0.008, "p": 0.095}, "isotropic_a_MHz": {"HSE06": -67.6, "DD-PBE0": -66.8, "r²SCAN": -68.7, "PBEsol": -58.7}, "core's_part_of_a_in_HSE06_MHz": 15.1, "axial_b_MHz": {"HSE06": -18.5, "DD-PBE0": -18.5, "r²SCAN": -17.8, "PBEsol": -16.8}, "principal_values_in_HSE06_MHz": [-105, -49.4, -48.9], "axis_of_b_in_HSE06": "0.78 -0.45 0.44", "quadrupole_coupling_eQVzz/h_MHz": {"HSE06": -4.03, "DD-PBE0": -4.01, "r²SCAN": -3.88, "PBEsol": -3.8}, "η_in_HSE06": 0.04}, {"nucleus": "¹⁷O", "count": 3, "place_Å": "0.00 -2.60 -1.89", "from_the_nearest_atom_with_the_most_spin_Å": 3.21, "neighbours": "5 La at 2.42 to 2.83 Å", "spin_on_each_atom": {"HSE06": 0.035, "DD-PBE0": 0.035, "r²SCAN": 0.037, "PBEsol": 0.039}, "spin_in_its_sphere_in_HSE06": {"s": 0.002, "p": 0.02}, "isotropic_a_MHz": {"HSE06": -12.7, "DD-PBE0": -12.5, "r²SCAN": -14.6, "PBEsol": -10.6}, "core's_part_of_a_in_HSE06_MHz": 3.25, "axial_b_MHz": {"HSE06": -4.02, "DD-PBE0": -4.1, "r²SCAN": -4.65, "PBEsol": -4.43}, "principal_values_in_HSE06_MHz": [-20.7, -8.74, -8.61], "axis_of_b_in_HSE06": "0.00 0.90 0.43", "quadrupole_coupling_eQVzz/h_MHz": {"HSE06": 1.05, "DD-PBE0": 1.04, "r²SCAN": 0.89, "PBEsol": 0.87}, "η_in_HSE06": 0.13}, {"nucleus": "¹³⁹La", "count": 3, "place_Å": "0.00 -4.53 -3.35", "from_the_nearest_atom_with_the_most_spin_Å": 5.63, "neighbours": "7 O at 2.40 to 2.74 Å", "spin_on_each_atom": {"HSE06": 0.002, "DD-PBE0": 0.002, "r²SCAN": 0.002, "PBEsol": 0.003}, "spin_in_its_sphere_in_HSE06": {"p": 0.001, "d": 0.001}, "isotropic_a_MHz": {"HSE06": 13.8, "DD-PBE0": 14.2, "r²SCAN": 16.9, "PBEsol": 18.3}, "axial_b_MHz": {"HSE06": 1.47, "DD-PBE0": 1.52, "r²SCAN": 1.75, "PBEsol": 2.04}, "principal_values_in_HSE06_MHz": [16.7, 12.4, 12.2], "axis_of_b_in_HSE06": "0.00 0.75 0.67"}, {"nucleus": "¹³⁹La", "count": 3, "place_Å": "1.98 -1.13 2.83", "from_the_nearest_atom_with_the_most_spin_Å": 3.63, "neighbours": "7 O at 2.35 to 2.71 Å", "spin_on_each_atom": {"HSE06": 0.003, "DD-PBE0": 0.003, "r²SCAN": 0.003, "PBEsol": 0.004}, "spin_in_its_sphere_in_HSE06": {"d": 0.001}, "isotropic_a_MHz": {"HSE06": 9.88, "DD-PBE0": 10.2, "r²SCAN": 10.2, "PBEsol": 12.7}, "axial_b_MHz": {"HSE06": 0.59, "DD-PBE0": 0.6, "r²SCAN": 0.61, "PBEsol": 0.61}, "principal_values_in_HSE06_MHz": [11.1, 9.48, 9.1], "axis_of_b_in_HSE06": "0.06 -0.03 1.00"}, {"nucleus": "¹³⁹La", "count": 1, "place_Å": "0.00 0.02 -6.43", "from_the_nearest_atom_with_the_most_spin_Å": 6.43, "neighbours": "7 O at 2.35 to 2.78 Å", "spin_on_each_atom": {"HSE06": 0.001, "DD-PBE0": 0.001, "r²SCAN": 0.001, "PBEsol": 0.001}, "isotropic_a_MHz": {"HSE06": 8.27, "DD-PBE0": 8.42, "r²SCAN": 9.37, "PBEsol": 10.2}, "axial_b_MHz": {"HSE06": 0.26, "DD-PBE0": 0.26, "r²SCAN": 0.31, "PBEsol": 0.27}, "principal_values_in_HSE06_MHz": [8.78, 8.01, 8.01], "axis_of_b_in_HSE06": "0.00 0.00 1.00"}, {"nucleus": "¹³⁹La", "count": 3, "place_Å": "-3.94 2.28 2.78", "from_the_nearest_atom_with_the_most_spin_Å": 5.33, "neighbours": "7 O at 2.38 to 2.76 Å", "spin_on_each_atom": {"HSE06": 0.0, "DD-PBE0": 0.0, "r²SCAN": 0.0, "PBEsol": 0.001}, "isotropic_a_MHz": {"HSE06": 7.51, "DD-PBE0": 7.81, "r²SCAN": 8.57, "PBEsol": 12.1}, "axial_b_MHz": {"HSE06": 0.17, "DD-PBE0": 0.17, "r²SCAN": 0.19, "PBEsol": 0.25}, "principal_values_in_HSE06_MHz": [7.85, 7.37, 7.32], "axis_of_b_in_HSE06": "0.71 -0.41 -0.57"}, {"nucleus": "¹⁷O", "count": 1, "place_Å": "0.00 0.01 -3.95", "from_the_nearest_atom_with_the_most_spin_Å": 3.95, "neighbours": "4 La at 2.36 to 2.47 Å", "spin_on_each_atom": {"HSE06": 0.021, "DD-PBE0": 0.021, "r²SCAN": 0.02, "PBEsol": 0.019}, "spin_in_its_sphere_in_HSE06": {"p": 0.008}, "isotropic_a_MHz": {"HSE06": -3.01, "DD-PBE0": -2.95, "r²SCAN": -3.74, "PBEsol": -2.25}, "core's_part_of_a_in_HSE06_MHz": 1.3, "axial_b_MHz": {"HSE06": -1.69, "DD-PBE0": -1.7, "r²SCAN": -1.98, "PBEsol": -1.52}, "principal_values_in_HSE06_MHz": [-6.39, -1.32, -1.32], "axis_of_b_in_HSE06": "0.00 0.00 1.00", "quadrupole_coupling_eQVzz/h_MHz": {"HSE06": -0.45, "DD-PBE0": -0.45, "r²SCAN": -0.4, "PBEsol": -0.47}, "η_in_HSE06": 0.0}], "agreement_between_methods": {"about": "Each is against HSE06. The overlap is 1 − Σ|s − s′|/Σ(|s| + |s′|) over all atoms, and is 1 where their spins are the same. The counts and the mean are over the shells above that have a principal value of 5 MHz or more in HSE06, and the mean is of the changes' sizes, in the principal value whose axis lies nearest to that of HSE06's largest. DD-PBE0 has nearly HSE06's share of exact exchange in this host, so their agreement is little test.", "DD-PBE0": {"overlap_of_the_atoms'_spins": 0.99, "shells_with_the_same_sign_of_a": "8 of 8", "same_strongest_shell": true, "mean_change_in_the_largest_principal_value_percent": 2}, "r²SCAN": {"overlap_of_the_atoms'_spins": 0.98, "shells_with_the_same_sign_of_a": "8 of 8", "same_strongest_shell": true, "mean_change_in_the_largest_principal_value_percent": 12}, "PBEsol": {"overlap_of_the_atoms'_spins": 0.94, "shells_with_the_same_sign_of_a": "8 of 8", "same_strongest_shell": true, "mean_change_in_the_largest_principal_value_percent": 23}}, "host_crystal": {"space_group": "P-3m1", "primitive_cell_Å": ["3.9352 0.0000 0.0000", "-1.9676 3.4080 0.0000", "0.0000 0.0000 6.1270"], "supercell_matrix": [[2, 4, 0], [2, -2, 0], [-1, -2, -2]], "nearest_image_Å": 13.6}, "run_times": ["a rough start in PBEsol or PBEsol+U, an HSE06 relaxation, and the couplings in HSE06 and then in the three other methods, in VASP (120 atoms): 11,928 s on 16 vCPUs (AMD EPYC)."]}